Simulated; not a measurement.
{"formula": "Hf6Ni7Ga16", "space_group": "Fm-3m", "property": "relaxed structure and formation energy", "method": {"name": "r²SCAN", "program": "dft", "known_error": "On alloys and other crystals with few anions or none in our tests, it missed measured formation enthalpies by 0.05 eV per atom and volumes by 1.5% on average. Its competing phases and elements may have used any of our builds. Put on one zero, their energies agreed within 0.13 meV per atom in nine of ten, but about one magnetic run in fifty ended in another state."}, "notes": ["A learned potential took the relaxation's first steps, and DFT finished it. No distortion of lower symmetry was looked for, except any that an order of spins or orbitals brings, so the crystal may be unstable against one.", "The values with spin–orbit coupling rest on a further run, with no atom moved. All the others leave it out.", "The hull is built from a list of measured and predicted phases of these elements, in the same method. Most of those were relaxed by a learned potential and then loosely by DFT, which in a few left the potential's cell as it was.", "In our tests the cohesive energies of 22 transition metals missed by 0.4 eV per atom on average, and a compound carries its elements' errors in proportion.", "The states at the Fermi level are averaged over about 0.1 eV.", "A label such as Ni1 counts that element's sites, in the structure's order.", "The formation energy is relative to hcp Hf, ferromagnetic fcc Ni and α-Ga.", "Our list of phases has no other structure of this formula, so none was compared."], "values": {"formation_energy_eV_per_atom": -0.487, "energy_above_hull_meV_per_atom": 42, "cohesive_energy_eV_per_atom": 4.49, "band_gap_eV": 0.0, "states_at_fermi_level_per_eV_per_atom": 0.3, "unenhanced_sommerfeld_coefficient_mJ_per_K2_per_mol_of_atoms": 0.71, "density_g_per_cm3": 10.12, "volume_Å3_per_atom": 14.69, "magnetic_order": "none", "formation_energy_with_spin_orbit_eV_per_atom": -0.486, "band_gap_with_spin_orbit_eV": 0.0, "states_at_fermi_level_with_spin_orbit_per_eV_per_atom": 0.3, "dimensions_of_bonding": 3, "is_polar": false, "nearest_neighbours_Å": {"Ni–Ga": 2.44, "Hf–Ga": 2.76}, "neighbours": {"Hf": "8 Ga (4 at 2.76 and 4 at 3.03 Å), 4 Ni at 3.07 Å and 4 Hf at 3.24 Å", "Ni1": "8 Ga at 2.49 Å [cube]", "Ni2": "8 Ga (4 at 2.44 and 4 at 2.62 Å) and 4 Hf at 3.07 Å [icosahedron]", "Ga1": "4 Ni (1 at 2.49 and 3 at 2.62 Å), 6 Ga (3 at 2.69 and 3 at 2.88 Å) and 3 Hf at 3.03 Å", "Ga2": "3 Ni at 2.44 Å, 6 Ga (3 at 2.69 and 3 at 2.97 Å) and 3 Hf at 2.76 Å [icosahedron]"}, "lowest_mixture_of_other_formulas": [{"formula": "HfNiGa2", "space_group": "I4mm", "share_of_atoms": 0.598, "formation_energy_eV_per_atom": -0.576, "structure_is_from": "the Materials Project"}, {"formula": "Ni2Ga3", "space_group": "P-3m1", "share_of_atoms": 0.23, "formation_energy_eV_per_atom": -0.426, "structure_is_from": "the Materials Project"}, {"formula": "HfGa2", "space_group": "I4_1/amd", "share_of_atoms": 0.172, "formation_energy_eV_per_atom": -0.501, "structure_is_from": "the Materials Project"}], "energy_above_that_mixture_meV_per_atom": 42}, "structure": {"cell": {"a": 11.946}, "sites": [["Hf", "24e", 0.308, 0, 0], ["Ni", "4a", 0, 0, 0], ["Ni", "24d", 0, 0.25, 0.25], ["Ga", "32f", 0.1205, 0.1205, 0.1205], ["Ga", "32f", 0.3378, 0.3378, 0.3378]], "relaxed_in": "r²SCAN", "before_relaxation": {"source": "a calculated one from the Materials Project", "space_group": "Fm-3m", "cell": {"a": 12.045}, "sites": [["Hf", "24e", 0.3097, 0, 0], ["Ni", "4a", 0, 0, 0], ["Ni", "24d", 0, 0.25, 0.25], ["Ga", "32f", 0.1196, 0.1196, 0.1196], ["Ga", "32f", 0.3379, 0.3379, 0.3379]]}}, "notes_on_the_results": {"notes": ["The relaxed crystal is itself among the listed phases, one from the Materials Project, and the Materials Project or the COD lists a sample in its space group.", "No lower state came from starting with parallel or opposed spins."]}, "run_times": {"relaxation_and_ground_state": ["The learned potential PET-OMat, first guess at the structure, which DFT may not use (29 atoms): 13 s on 4 vCPUs (AMD EPYC).", "r²SCAN single point, 4 runs (29 atoms): from 17 s (5×5×5 k-mesh, light settings) to 30 s (3×3×3 k-mesh, spin-polarised) on 4 vCPUs (AMD EPYC), summing to 92 s.", "r²SCAN single point, 9 runs: from 12 s (29 atoms, 5×5×5 k-mesh, spin-polarised, light settings) to 57 s (58 atoms, 54 k-points, spin-polarised, light settings) on 16 vCPUs (AMD EPYC), summing to 4.5 min.", "r²SCAN relaxation (29 atoms, 5×5×5 k-mesh, 5 steps): 13 s on 16 vCPUs (AMD EPYC).", "r²SCAN single point with band energies (29 atoms, 5×5×5 k-mesh, bands at 29 k-points): 14 s on 16 vCPUs (AMD EPYC).", "r²SCAN single point with density of states (29 atoms, 4×4×4 k-mesh, 8×8×8 k-mesh for the density of states): 13 s on 16 vCPUs (AMD EPYC).", "r²SCAN+SOC single point with density of states (29 atoms, 4×4×4 k-mesh, 8×8×8 k-mesh for the density of states): 52 s on 16 vCPUs (AMD EPYC).", "Together these used 1.7 vCPU-hours."]}}